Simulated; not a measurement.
{"formula": "La6C2O3N", "space_group": "C2/m", "property": "plasma frequency and Fermi velocity", "method": {"name": "r²SCAN", "program": "The DFT code and BoltzTraP2 26.3.1", "known_error": "In our tests on 28 metals, its plasma frequencies missed the measured ones by 13% in the median and were mostly too high, most of all in the magnets Fe and FeSn, at 1.7 and 2.6 times the measured."}, "notes": ["BoltzTraP2 interpolated the bands from 282 irreducible k-points. The sums over the Fermi surface are at 300 K, without spin–orbit coupling. The plasma frequency is Drude's, unscreened. All electrons are taken to have one mean free path λ, which isn't calculated. Correlations that make electrons heavier are left out."], "structure": {"cell": {"a": 6.522, "b": 11.305, "c": 6.471, "beta": 109.68}, "sites": [["La", "4i", 0.2505, 0, 0.2446], ["La", "8j", 0.2483, 0.3343, 0.2472], ["C", "4g", 0, 0.1657, 0], ["O", "2c", 0, 0, 0.5], ["O", "4h", 0, 0.3291, 0.5], ["N", "2b", 0, 0.5, 0]], "relaxed_in": "r²SCAN", "starting_structure": "a calculated one from the Alexandria database"}, "values": {"plasma_frequency_eV": 3.05, "rms_fermi_velocity_1e5_m_per_s": 6.1, "resistivity_times_mean_free_path_1e-16_ohm_m2": 32.7, "lowest_plasma_frequency_eV": 2.91, "highest_plasma_frequency_eV": 3.3, "resistivity_times_mean_free_path_along_best_axis_1e-16_ohm_m2": 28.8, "resistivity_times_mean_free_path_along_worst_axis_1e-16_ohm_m2": 35.7}, "ground_state": {"method": "r²SCAN", "program": "dft", "energy_above_hull_meV_per_atom": 29, "magnetic_order": "none"}, "notes_on_the_results": {"notes": ["The plasma frequency is 3.30 eV at 13° from [101], 2.94 along b and 2.91 at 13° from [10−1], with a root mean square of 3.05. On their own k-mesh, these sums have 0.18 states per eV and atom at the Fermi level.", "The resistivity times λ is 28.8 × 10⁻¹⁶ Ω m² at 15° from the normal to the bc plane, 34.6 along b and 35.7 at 15° from c, with a harmonic mean of 32.7."]}, "run_times": {"this_property": ["r²SCAN single point with band energies, 3 runs (12 atoms, 6×6×6 k-mesh): from 15 s (bands at 100 k-points) to 21 s (bands at 320 k-points) on 16 vCPUs (AMD EPYC), summing to 56 s.", "BoltzTraP2, band interpolation and Boltzmann transport, 2 runs (12 atoms, 3 bands): 3 s (100 irreducible k-points) and 4 s (282 irreducible k-points) on 4 vCPUs (AMD EPYC).", "Together these used 15 vCPU-minutes."]}}